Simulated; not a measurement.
{"formula": "Ti6AuBi", "space_group": "Pm-3", "property": "magnetic ground state among collinear orders", "method": {"name": "r²SCAN", "program": "dft", "known_error": "On metals with no moment on V to Ni or in an f shell in our tests, it told rightly whether a magnet has a net moment or is an antiferromagnet in 4 of 7, gave moments to 7 of 18 that have no magnetic order, and made weak magnets' moments several times too large. Its competing phases and elements may have used any of our builds. Put on one zero, their energies agreed within 0.13 meV per atom in nine of ten, but about one magnetic run in fifty ended in another state."}, "notes": ["The moments are spins alone, and a site's is that within a sphere whose radius is about 0.4 of its atom's shortest bond.", "The values with spin–orbit coupling rest on a further run, with no atom moved and the spins started along c. All the others leave it out."], "caution": "Some of these results are doubtful; see the notes after them.", "values": {"magnetic_order": "antiferromagnetic", "kind_of_order_is_decided_in_this_method": false, "net_moment_μB_per_formula_unit": 0.0, "site_moments_μB": {"Ti": [0.36, -0.36]}, "with_spin_orbit": {"sizes_of_spin_moments_μB": {"Ti": 0.35}}, "without_it_on_the_same_k_points": {"sizes_of_spin_moments_μB": {"Ti": 0.35}}, "list_of_orders": [{"order": "the ground state's order (spins opposed in all of the Ti–Ti pairs at 2.68 Å and half at 3.17 Å)", "energy_meV_per_magnetic_atom": -2.6}, {"order": "spins opposed in all of the Ti–Ti pairs at 2.68 Å (0.3 μB on only 1/3 of the Ti)", "energy_meV_per_magnetic_atom": -1.0}, {"order": "no moments", "energy_meV_per_magnetic_atom": 0}]}, "structure": {"cell": {"a": 5.193}, "sites": [["Ti", "6f", 0.2402, 0, 0.5], ["Au", "1a", 0, 0, 0], ["Bi", "1b", 0.5, 0.5, 0.5]], "relaxed_in": "r²SCAN", "starting_structure": "a calculated one from the Open Quantum Materials Database"}, "ground_state": {"method": "r²SCAN", "program": "dft", "energy_above_hull_meV_per_atom": 16}, "notes_on_the_results": {"notes": ["By their coarse meshes of k-points, the list's energies can be several meV off.", "The magnetic order is undecided, since the lowest states are too close to rank with confidence. The values are for one of them. Spins are parallel out to 2.49 Å, and opposed in all of the Ti–Ti pairs at 2.70 Å and in half at 3.18 Å. The spins form (111) layers 1.6 Å apart, two up and two down. Only some starts reach its moments, and DFT often gives such a metal moments that the real one lacks, so this one's may not be real.", "This is the lowest state found from 12 collinear starts. The list's distances and energies, per Ti, are from rougher runs with fewer k-points, on the structure relaxed from parallel spins. With the two compared states relaxed and with the full k-points, this state lies 3.5 meV per Ti below the state without moments."]}}